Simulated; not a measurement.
{"formula": "K3Cd2SbO6", "space_group": "C2/m", "property": "effective masses", "method": {"name": "r²SCAN without spin–orbit coupling or phonons, as the bare bands' conductivity masses, averaged over each edge's carriers at 300 K", "program": "The DFT code and BoltzTraP2 26.3.1", "known_error": "We have no test on bands as narrow as its holes', whose masses depend strongly on the functional, and whose real carriers often hop as small polarons, while in our tests the electrons' masses of 12 semiconductors were 8% off HSE06's."}, "notes": ["A carrier's mass is the harmonic mean over directions.", "The distance to the next band is the least at one k-point, among the states within 0.1 eV of the edge.", "Coordinates of k are in the reciprocal axes of the conventional cell.", "The remaining notes are on the crystal's structure and ground state.", "The gap of an oxide of Zn, Cd, In or tetravalent Sn in r²SCAN is often half the real one."], "values": {"electron_mass_mₑ": 0.35, "electron_masses_by_direction_mₑ": {"along a": 0.32, "along b": 0.32, "normal to the ab plane": 0.44}, "electron_density_of_states_mass_mₑ": 0.35, "effective_density_of_conduction_states_at_300_K_per_cm3": 5.2e+18, "conduction_bottom_at": "Γ", "distance_to_the_next_conduction_band_eV": 3.43, "hole_mass_mₑ": 4.2, "hole_masses_by_direction_mₑ": {"at 2° from a": 2.7, "along b": 4.8, "at 2° from the normal to the ab plane": 7.5}, "hole_density_of_states_mass_mₑ": 8.8, "effective_density_of_valence_states_at_300_K_per_cm3": 6.6e+20, "valence_top_at": "near k = (0.62, 0.05, −0.01)", "distance_to_the_next_valence_band_eV": 0.02}, "structure": {"cell": {"a": 5.797, "b": 10.029, "c": 6.353, "beta": 107.64}, "sites": [["K", "2a", 0, 0, 0], ["K", "4g", 0, 0.324, 0], ["Cd", "4h", 0, 0.1659, 0.5], ["Sb", "2d", 0, 0.5, 0.5], ["O", "4i", 0.2735, 0, 0.6895], ["O", "8j", 0.2084, 0.3542, 0.6859]], "relaxed_in": "r²SCAN", "starting_structure": "a calculated one from the Alexandria database"}, "ground_state": {"method": "r²SCAN", "program": "dft", "energy_above_hull_meV_per_atom": 0, "magnetic_order": "none"}, "run_times": {"this_property": ["r²SCAN single point with band energies, 2 runs (12 atoms, 60 k-points): 8 s (bands at 1 k-point) and 17 s (bands at 88 k-points) on 4 vCPUs (Intel Xeon).", "r²SCAN single point with band energies, 4 runs (12 atoms, 60 k-points): from 12 s (bands at 288 k-points) to 16 s (bands at 320 k-points) on 16 vCPUs, summing to 55 s.", "BoltzTraP2, band interpolation and Boltzmann transport (12 atoms, 5 bands, 598 irreducible k-points): 10 s on 4 vCPUs (AMD EPYC).", "Together these used 17 vCPU-minutes."]}}